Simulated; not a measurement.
{"formula": "La2Ir4InSn3", "space_group": "P-4m2", "property": "orbital make-up of the electronic states", "method": {"name": "r²SCAN, with Löwdin's projections of the states", "program": "our DFT code", "known_error": "In our tests on 61 crystals, our DFT code and VASP agreed within 0.05 eV on a centre and 1 point on a share nine times in ten, but another choice of orbitals often changes a share by 10 to 60% of itself, and typically moves a centre by 0.1 eV, or by 0.3 for an early metal's d and 0.7 for a metal's p."}, "notes": ["Our DFT code projects the states on free atoms' orbitals, made orthogonal by Löwdin's method, and our own script averages over energy, so counts and shares are approximate.", "A shell's centre is the mean energy of the middle 80% of its filled states, over all its element's atoms, and its marks are the means around their 10% and 90% points. Its count includes its share of the bonds, so a formally empty shell has one too.", "Energies are from the Fermi level, and states are counted down to −12 eV, or −17 for La 5d, In 5s, In 5p, Sn 5s and Sn 5p. A shell may have gaps between its marks, so its centre is a mean and needn't be a level. Weight in a distant band can pull a mark far out, and the centre too.", "Densities of states are of both spins, and are converged to about 5%, except beside narrow peaks and in dips. Those at the Fermi level are averaged over about 0.1 eV, so beside a steep edge they take in its tail.", "The rest of the states lies in shells that aren't named, such as most elements' outer s, or in no orbital, as between the atoms. Most metals' empty p shells aren't projected on, so their neighbours' counts and shares take in part of that weight.", "The d shell of La is wide enough to take in part of the neighbours' states, so its weight in the filled states and at the Fermi level can be too high.", "The f shell of La is empty in the free atom, so its count is mixed in from other states, and its weight in the filled states and at the Fermi level depends much on the projection.", "These states are calculated without spin–orbit coupling, which would split In 5p, Ir 5d and Sn 5p."], "structure": {"cell": {"a": 4.452, "c": 11.058}, "sites": [["La", "2g", 0, 0.5, 0.2483], ["Ir", "1a", 0, 0, 0], ["Ir", "1b", 0.5, 0.5, 0], ["Ir", "2g", 0, 0.5, 0.6373], ["In", "1c", 0.5, 0.5, 0.5], ["Sn", "1d", 0, 0, 0.5], ["Sn", "2g", 0, 0.5, 0.8717]], "relaxed_in": "r²SCAN", "starting_structure": "a calculated one from the Alexandria database"}, "values": {"filled_shells": {"La 5d": {"electrons_per_atom": 2.0, "centre_eV": -2.55, "lower_mark_eV": -6.9, "upper_mark_eV": -0.3}, "La 4f": {"electrons_per_atom": 0.2, "centre_eV": -1.72, "lower_mark_eV": -4.2, "upper_mark_eV": -0.2}, "Ir 5d": {"electrons_per_atom": 8.2, "centre_eV": -2.52, "lower_mark_eV": -4.4, "upper_mark_eV": -1.2}, "In 5s": {"electrons_per_atom": 1.1, "centre_eV": -6.11, "lower_mark_eV": -9.1, "upper_mark_eV": -2.0}, "In 5p": {"electrons_per_atom": 2.0, "centre_eV": -3.48, "lower_mark_eV": -8.2, "upper_mark_eV": -0.4}, "Sn 5s": {"electrons_per_atom": 1.3, "centre_eV": -8.15, "lower_mark_eV": -9.5, "upper_mark_eV": -3.3}, "Sn 5p": {"electrons_per_atom": 2.6, "centre_eV": -3.5, "lower_mark_eV": -5.7, "upper_mark_eV": -0.8}}, "states_at_the_fermi_level_per_eV_per_atom": 0.66, "mean_states_per_eV_per_atom_in_ranges_from_the_fermi_level": {"−1.5 to 0 eV": 0.58, "−0.3 to 0 eV": 0.66, "0 to 0.3 eV": 0.55, "0 to 1.5 eV": 0.54}, "shares_at_the_fermi_level_percent": {"Ir 5d": 32, "La 5d": 25, "Sn 5p": 20, "In 5p": 9, "La 4f": 3, "Sn 5s": 2, "In 5s": 1, "the rest": 7}, "states_at_the_fermi_level_per_eV_per_atom_of_its_element": {"La 5d": 0.84, "La 4f": 0.11, "Ir 5d": 0.54, "In 5s": 0.051, "In 5p": 0.62, "Sn 5s": 0.043, "Sn 5p": 0.44}}, "ground_state": {"method": "r²SCAN", "program": "our DFT code", "energy_above_hull_meV_per_atom": 13, "magnetic_order": "none"}, "notes_on_the_results": {"notes": ["Within 1.5 eV of the Fermi level the density of states, per eV and atom and averaged over about 0.1 eV, is highest (1.09) at the lower end of that range. Within 1.5 eV of the Fermi level it is lowest (0.35) at the upper end of that range."]}, "run_times": {"this_property": ["Our DFT code, r²SCAN single point with density of states (10 atoms, 256 k-points, 1,350-point k-mesh for the density of states): 38 s on 16 vCPUs (AMD EPYC)."]}}